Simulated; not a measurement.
{"formula": "Sr2AgBiO6", "space_group": "P2_1/c", "property": "electric field gradients and quadrupole couplings", "method": {"name": "r²SCAN", "program": "dft", "known_error": "In our tests on 74 crystals, 83 quadrupole couplings of various elements lay typically 10% from the measured ones, and within 25% four times in five, though small ones can be far off."}, "notes": ["The gradients are for atoms at rest. Vzz is the tensor's principal value of largest size. A coupling is the size of eQVzz/h, for the isotope's tabulated quadrupole moment Q (Stone, IAEA, INDC(NDS)-0833, 2021, and for Bi arXiv:2503.19488). A site's number counts its element's sites in the structure's order. The gradients are calculated with harder PAW data than usual, which can change the gradients at elements other than Bi by about a tenth.", "Spin–orbit coupling is left out, which can move the gradients at and beside Bi. In our tests it moved some heavy elements' by next to nothing, and Bi's in Bi₂Se₃ by over half.", "The remaining notes are on the crystal's structure and ground state.", "In our tests on oxides and fluorides of Cu or Ag that is beyond divalent, the gap in r²SCAN was typically 45 to 65% narrower than HSE06's, which may itself be too wide."], "caution": "Some of these results are doubtful; see the notes after them.", "values": {"sites": {"Ag": {"Vzz_1e21_V_per_m2": -2.11, "asymmetry": 0.7}, "Sr": {"Vzz_1e21_V_per_m2": 5.67, "asymmetry": 0.83, "isotope": "87Sr", "quadrupole_coupling_size_MHz": 41.8, "highest_NQR_line_MHz": 6.57}, "Bi": {"Vzz_1e21_V_per_m2": -40.2, "asymmetry": 0.1, "Vzz_axis": "towards a neighbouring O", "isotope": "209Bi", "quadrupole_coupling_size_MHz": 410, "highest_NQR_line_MHz": 68.3}, "O1": {"Vzz_1e21_V_per_m2": 13.8, "asymmetry": 0.07, "isotope": "17O", "quadrupole_coupling_size_MHz": 8.54, "highest_NQR_line_MHz": 2.56}, "O2": {"Vzz_1e21_V_per_m2": 13.4, "asymmetry": 0.65, "isotope": "17O", "quadrupole_coupling_size_MHz": 8.3, "highest_NQR_line_MHz": 2.33}, "O3": {"Vzz_1e21_V_per_m2": 13.2, "asymmetry": 0.56, "isotope": "17O", "quadrupole_coupling_size_MHz": 8.15, "highest_NQR_line_MHz": 2.32}}}, "structure": {"cell": {"a": 5.346, "b": 5.633, "c": 11.174, "beta": 117.14}, "sites": [["Ag", "2a", 0, 0, 0], ["Sr", "4e", 0.2864, 0.0354, 0.7541], ["Bi", "2d", 0.5, 0, 0.5], ["O", "4e", 0.2113, 0.0169, 0.3025], ["O", "4e", 0.2755, 0.7334, 0.0696], ["O", "4e", 0.3344, 0.2161, 0.0719]], "relaxed_in": "r²SCAN", "starting_structure": "a calculated one from the Alexandria database"}, "ground_state": {"method": "r²SCAN", "program": "dft", "energy_above_hull_meV_per_atom": 46, "magnetic_order": "none"}, "notes_on_the_results": {"notes": ["Among the atoms of Bi, Vzz lies along 2 different directions.", "By Löwdin's projections, Bi's p orbital along the axis of Vzz holds 0.56 electrons, and the two across it 0.56 each on average. These counts move charge from anions to cations, so they compare only between sites with like neighbours, and to about 0.03 electron. In our tests an imbalance of under 0.2 electron followed the gradient poorly.", "Where the asymmetry is near 1, Vzz's sign and axis say little."]}, "run_times": {"this_property": ["r²SCAN single point with electric field gradients (20 atoms, 140 k-points, 800 eV cutoff): 27 s on 16 vCPUs (AMD EPYC).", "r²SCAN single point (20 atoms, 140 k-points): 12 s on 16 vCPUs (AMD EPYC).", "Together these used 10 vCPU-minutes."]}}